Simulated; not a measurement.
{"formula": "Pd8AlTe2", "space_group": "C2/m", "property": "plasma frequency and Fermi velocity", "method": {"name": "r²SCAN", "program": "The DFT code and BoltzTraP2 26.3.1", "known_error": "In our tests on 28 metals, its plasma frequencies missed the measured ones by 13% in the median and were mostly too high, most of all in the magnets Fe and FeSn, at 1.7 and 2.6 times the measured."}, "notes": ["BoltzTraP2 interpolated the bands from 2577 irreducible k-points. The sums over the Fermi surface are at 300 K, without spin–orbit coupling. The plasma frequency is Drude's, unscreened. All electrons are taken to have one mean free path λ, which isn't calculated. Correlations that make electrons heavier are left out."], "structure": {"cell": {"a": 14.298, "b": 4.238, "c": 6.586, "beta": 113.89}, "sites": [["Pd", "4i", 0.0848, 0, 0.431], ["Pd", "4i", 0.1681, 0, 0.9414], ["Pd", "4i", 0.3209, 0, 0.7354], ["Pd", "4i", 0.4711, 0, 0.184], ["Al", "2a", 0, 0, 0], ["Te", "4i", 0.3251, 0, 0.3305]], "relaxed_in": "r²SCAN", "starting_structure": "a calculated one from the Alexandria database"}, "values": {"plasma_frequency_eV": 3.61, "rms_fermi_velocity_1e5_m_per_s": 4.82, "resistivity_times_mean_free_path_1e-16_ohm_m2": 19.3, "lowest_plasma_frequency_eV": 3.12, "highest_plasma_frequency_eV": 3.85, "resistivity_times_mean_free_path_along_best_axis_1e-16_ohm_m2": 17.2, "resistivity_times_mean_free_path_along_worst_axis_1e-16_ohm_m2": 23.9}, "ground_state": {"method": "r²SCAN", "program": "dft", "energy_above_hull_meV_per_atom": 24, "magnetic_order": "none"}, "notes_on_the_results": {"notes": ["The plasma frequency is 3.85 eV at 2° from the normal to the ab plane, 3.80 along b and 3.12 at 2° from a, with a root mean square of 3.61. On their own k-mesh, these sums have 0.36 states per eV and atom at the Fermi level.", "The resistivity times λ is 17.2 × 10⁻¹⁶ Ω m² at 2° from the normal to the ab plane, 18.1 along b and 23.9 at 2° from a, with a harmonic mean of 19.3."]}, "run_times": {"this_property": ["r²SCAN single point with band energies, 9 runs (11 atoms, 243 k-points): from 16 s (bands at 121 k-points) to 32 s (bands at 859 k-points) on 16 vCPUs (AMD EPYC), summing to 3.8 min.", "BoltzTraP2, band interpolation and Boltzmann transport, 4 runs (11 atoms, 5 bands): from 4 s (121 irreducible k-points) to 39 s (2,577 irreducible k-points) on 4 vCPUs (AMD EPYC), summing to 51 s.", "Together these used 64 vCPU-minutes."]}}